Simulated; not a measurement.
{"fragment": "H", "formula": "H", "covered_by": "H*, 20 in the cell, or 11.8 a nm²", "face": "Ru(10-15)", "about": "Part of a network of reactions for the thermal atomic layer deposition of Ru on itself. The slab was cut from the crystal at rev-vdW-DF2's lattice (a = 2.711, c = 4.276 Å), and is 7.2 Å thick, with its lowest 50% of atoms held. It has narrow (0001) terraces, between steps of both close-packed sorts. In rev-vdW-DF2's tests of this slab with Cl, CO and an adatom, a finer k-mesh than the energies' moved an energy of adsorption by up to 0.01 eV (0.6%), a wider cell (where the site was the same) by 0.01 eV (0.6%), and more held layers by 0.13 eV (7.0%), where the percentages are of those energies' mean size.", "method": "Plane-wave PAW DFT in our DFT code. rev-vdW-DF2 made the structures and vibrations, from starts that learned potentials proposed, and r²SCAN+rVV10, optB88-vdW and RPBE are single points on those structures. optB88-vdW is close kin to rev-vdW-DF2, so their agreement shows little. RPBE has no dispersion, so it binds large fragments too weakly, to the slab and to each other. A star marks what is adsorbed. Energies are electronic, with no zero-point energy unless they say so. PET-MAD ran with D3 dispersion. The slab is Ru100, with its lowest 50 atoms held, in a cell of 1.69 nm² by 22.5 Å, with a dipole correction. Its k-mesh is 2×2 shifted for structures and 2×2 shifted for energies, which are extrapolated from a Gaussian smearing of 0.2 eV. Each energy had a search for lower electronic states. rev-vdW-DF2's also tested for a magnet, and the other methods have spin only where it found one. In a bond or a structure the slab's atoms are marked (s) and the layer's (l), and z is from the slab's highest atom under the layer alone. Atoms count as bonded within 1.22 times the sum of their covalent radii plus 0.1 Å, and hollows of different stacking aren't told apart. Wavenumbers are with the slab held still, so by the reduced mass the stretch of a bond to one of its atoms is too low, by up to about half where that atom is much the lighter. The layer is held still too, so the stretch of a heavy atom's bond to one of its light atoms can be several times too low. The layer's copies are spectators, and whatever the equation names is added to them. Every structure has that same count, which stay whole on the slab but are arranged anew, and its energy is taken against the layer alone, as its own search arranged it, which needn't be the lowest way. What is added can squeeze the spectators into the rest of a small cell, which can cost more than on a wide face at this coverage. Only a metal atom that is added, bare or in a complex, may bond to spectators, and not if one of its ligands is their like. Any other bond to one counts as another species, and so as another step. Whether such a layer would form, or last at a process's temperature, isn't tested here.", "the_layer_alone_in_rev-vdW-DF2": {"copies_by_their_bonds": {"H to 3 Ru": 10, "H to 2 Ru": 10}}, "known_errors": ["Against 9 binding energies of H, O and small molecules on Ru, Rh and Ir, derived from measurements, the mean absolute error was 0.33 eV (29% of the mean size) in rev-vdW-DF2, 0.49 (43%) in r²SCAN+rVV10, 0.33 (29%) in optB88-vdW and 0.29 (25%) in RPBE. In rev-vdW-DF2, all of them were too strong. RPBE's error is mostly that of NH₃ and two alkanes, which it binds too weakly or not at all. In rev-vdW-DF2, 7 differences between them of over 0.2 eV (0.61 on average) were 25% off, and 100% had the right sign. So rev-vdW-DF2 missed our pass mark (0.2 eV and 25%, with differences under 50% off and 85% right in sign). Trends between faces are barely tested. No measured case had a halogen, a precursor or a large ligand, or was on Mo or a compound.", "That check is of clean faces. Among spectators only two values were checked, water's binding among O on Ru and CO's barrier to burning among O on Rh (with 0.44 of a layer, against the measured 0.5), and the mean absolute error was 0.18 eV (20% of the mean size) in rev-vdW-DF2, 0.33 (37%) in r²SCAN+rVV10, 0.18 (21%) in optB88-vdW and 0.27 (30%) in RPBE. These are too few for a pass.", "A lower arrangement may exist. A fragment that is no step's reactant has seldom had such a start.", "Of 161 random states and tops on covered faces, a search twice as long from another seed found one lower by over 0.1 eV for 29 (18%), by 1.12 eV at most, and only a higher one for 25. It found one for 1 of the 2 that had none.", "In 14 random cases with no spin in the narrower cells, VASP's r²SCAN+rVV10 gave the saddles' heights over their two ends within 0.008 eV of this program's on average (1.0% of their mean size), and 0.04 eV at worst."], "search": "The learned potential PET-MAD relaxed 66 starts, and then 32 changes to the lowest. Another learned potential relaxed the lowest again. DFT relaxed 4 of the proposed structures.", "reaction": "0.5 H2(g) → H*", "its_energy_eV": {"covered": {"rev-vdW-DF2": -0.34, "r²SCAN+rVV10": -0.47, "optB88-vdW": -0.21, "RPBE": -0.15, "range": "0.32 eV, 109% of their mean size (0.26 eV without RPBE)", "signs": "agree"}, "clean": {"rev-vdW-DF2": -0.64, "r²SCAN+rVV10": -0.76, "optB88-vdW": -0.61, "RPBE": -0.53}}, "rise_from_the_clean_face_eV": {"rev-vdW-DF2": 0.3, "r²SCAN+rVV10": 0.29, "optB88-vdW": 0.4, "RPBE": 0.38, "range": "0.11 eV, 32% of their mean size (0.11 eV without RPBE)", "signs": "agree"}, "in_rev-vdW-DF2": {"bonded": "H to 2 Ru", "bonded_on_the_clean_face": "H to 2 Ru", "bonds_to_the_slab_Å": {"H1–Ru(s)": [1.72, 1.81]}, "bader_charge_e": -0.15, "work_function_eV": {"the_layer_alone": 5.53, "with_it": 5.4}, "wavenumbers_cm-1": "471 1082 1483", "to_the_nearest_spectators_Å": ["H1–H(l) 1.81", "H1–H(l) 2.07", "H1–H(l) 2.10"], "structure_Å": "H1 0.00 0.00 0.14; Ru(s) -0.58 -0.25 -1.56; Ru(s) 1.47 0.86 -0.09; H(l) -1.60 -0.82 -0.07; H(l) 0.42 1.84 0.98; H(l) 1.83 -0.48 1.04"}, "notes": ["Some of the clean face's values are from a cell of another width."], "run_times": ["a search for a fragment's layers with the learned potential PET-MAD (140 atoms): 1,670 s on 16 vCPUs (AMD EPYC).", "anneals by molecular dynamics, and relaxations with a learned potential, and not DFT (120 atoms): 63 s on one shared H100.", "relaxations with a learned potential, and not DFT, 2 runs (120 to 121 atoms): 1 to 2 s each on one shared H100.", "rev-vdW-DF2 relaxation of a slab in our DFT code, 8 runs (120 to 121 atoms): 116 to 213 s each on 16 vCPUs (AMD EPYC, Intel Xeon).", "rev-vdW-DF2 single point on a slab in our DFT code, with a search for lower electronic states, 4 runs (120 to 121 atoms): 61 to 941 s each on 16 vCPUs (AMD EPYC, Intel Xeon).", "a search for a fragment's poses with the learned potential PET-MAD (101 atoms): 103 s on 16 vCPUs (AMD EPYC).", "a search for a fragment's poses among spectators with the learned potential PET-MAD (121 atoms): 217 s on 16 vCPUs (AMD EPYC).", "r²SCAN+rVV10 single point on a slab in our DFT code, with a search for lower electronic states, 2 runs (120 to 121 atoms): 298 to 332 s each on 16 vCPUs (AMD EPYC, Intel Xeon).", "optB88-vdW single point on a slab in our DFT code, with a search for lower electronic states, 2 runs (120 to 121 atoms): 100 to 128 s each on 16 vCPUs (AMD EPYC, Intel Xeon).", "RPBE single point on a slab in our DFT code, with a search for lower electronic states, 2 runs (120 to 121 atoms): 42 to 44 s each on 16 vCPUs (AMD EPYC).", "rev-vdW-DF2 force constants of an adsorbate by finite differences in our DFT code (121 atoms): 257 s on 16 vCPUs (Intel Xeon)."]}